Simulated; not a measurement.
{"formula": "TiRu4Sn3", "space_group": "I4/mmm", "property": "band gap", "method": {"name": "HSE06, without phonons or spin–orbit coupling, but for the values that name the coupling", "program": "dft", "known_error": "In our tests HSE06 closed several narrow gaps, of up to 0.3 eV, and an optical one of 0.75 eV. A zero can also be false where the real crystal has a lower symmetry."}, "structure": {"cell": {"a": 4.476, "c": 12.647}, "sites": [["Ti", "2a", 0, 0, 0], ["Ru", "8g", 0, 0.5, 0.1233], ["Sn", "2b", 0, 0, 0.5], ["Sn", "4e", 0, 0, 0.2464]], "relaxed_in": "r²SCAN", "starting_structure": "a calculated one from the Alexandria database"}, "values": {"band_gap_eV": 0.0, "band_gap_with_spin_orbit_eV": 0.0}, "ground_state": {"method": "r²SCAN", "program": "dft", "energy_above_hull_meV_per_atom": 52, "band_gap_eV": 0.0, "band_gap_with_spin_orbit_eV": 0.0, "magnetic_order": "none"}, "notes_on_the_results": {"notes": ["The valence and conduction bands overlap, by at least 0.63 eV.", "When HSE06 is made self-consistent with spin–orbit coupling, any gap is still under 0.05 eV."]}, "run_times": {"this_property": ["HSE06 single point with band energies (8 atoms, 147 k-points, bands at 11 k-points): 24 s on 16 vCPUs (AMD EPYC).", "HSE06+SOC single point with band energies (8 atoms, 147 k-points, bands at 4 k-points): 98 s on 32 vCPUs (AMD EPYC).", "Together these used 59 vCPU-minutes."]}}